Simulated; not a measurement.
{"formula": "La6BiSb3Te2", "space_group": "C2/m", "property": "Mössbauer parameters", "of": {"nucleus": "121Sb"}, "method": {"name": "r²SCAN+rVV10", "program": "dft", "known_error": "In our tests its isomer shifts missed 16 measured ones by 0.5 mm/s on average, and its quadrupole couplings missed 83 measured ones of various elements, three of them Sb's, by 10% in the median."}, "notes": ["The parameters are for atoms at rest. Velocities are for the γ ray of 37.13 keV. The coupling is eQVzz, for the ground level's tabulated quadrupole moment Q of −543 mb (Stone, IAEA, INDC(NDS)-0833, 2021). A site's number counts its element's sites in the structure's order.", "The isomer shift is against InSb, from the density at the nucleus by a straight line that is fitted to the measured shifts of 16 sites. In our tests that line put InSb itself at +0.47 mm/s, and not at zero. How well it ranks similar crystals hasn't been tested.", "Spin–orbit coupling is left out, which can move the gradients at and beside Bi, Sb and Te. In our tests it moved some heavy elements' by next to nothing, and Bi's in Bi₂Se₃ by over half.", "Where the asymmetry is near 1, the signs and Vzz's axis say little."], "caution": "Some of these results are doubtful; see the notes after them.", "values": {"sites": {"Sb1": {"isomer_shift_mm_per_s": 1.15, "quadrupole_coupling_mm_per_s": 0.66, "Vzz_1e21_V_per_m2": -1.51, "asymmetry": 0.3, "Vzz_axis": "at 29° to its shortest bond (to La)"}, "Sb2": {"isomer_shift_mm_per_s": 1.18, "quadrupole_coupling_mm_per_s": -0.41, "Vzz_1e21_V_per_m2": 0.94, "asymmetry": 0.92, "Vzz_axis": "at 58° to its shortest bond (to La)"}}, "mean_isomer_shift_mm_per_s": 1.17}, "structure": {"cell": {"a": 20.115, "b": 4.617, "c": 9.22, "beta": 103.33}, "sites": [["La", "4i", 0.1643, 0, 0.588], ["La", "4i", 0.1675, 0, 0.0779], ["La", "4i", 0.4983, 0, 0.2521], ["Bi", "2a", 0, 0, 0], ["Sb", "2c", 0, 0, 0.5], ["Sb", "4i", 0.3327, 0, 0.1674], ["Te", "4i", 0.3326, 0, 0.6655]], "relaxed_in": "r²SCAN+rVV10", "starting_structure": "a calculated one from the Alexandria database"}, "ground_state": {"method": "r²SCAN+rVV10", "program": "dft", "energy_above_hull_meV_per_atom": 2, "magnetic_order": "none"}, "notes_on_the_results": {"notes": ["At Sb1, a coarser mesh of k-points changes the quadrupole coupling by 0.03 mm/s.", "At Sb2, a coarser mesh of k-points changes the quadrupole coupling by 0.05 mm/s.", "By Löwdin's projections, Sb1's valence shell holds 1.53 s and 3.91 p electrons, of which the p orbital along the axis of Vzz holds 1.30 electrons, and the two across it 1.30 each on average; Sb2's valence shell holds 1.53 s and 3.90 p electrons, of which the p orbital along the axis of Vzz holds 1.30 electrons, and the two across it 1.30 each on average. These counts move charge from anions to cations, so they compare only between sites with like neighbours, and to about 0.03 electron. In our tests an imbalance of under 0.2 electron followed the gradient poorly. In a few test crystals an s electron was worth about −19 mm/s of shift, and a p electron +1."]}, "run_times": {"this_property": ["r²SCAN+rVV10 single point with electric field gradients, 2 runs (12 atoms): 24 s (240 k-points) and 37 s (525 k-points) on 16 vCPUs (AMD EPYC).", "r²SCAN+rVV10 single point (12 atoms, 240 k-points): 32 s on 16 vCPUs (AMD EPYC).", "Together these used 25 vCPU-minutes."]}}